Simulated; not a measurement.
{"formula": "ZrCo", "space_group": "Pnma", "property": "plasma frequency and Fermi velocity", "method": {"name": "r²SCAN", "program": "The DFT code and BoltzTraP2 26.3.1", "known_error": "In our tests on 28 metals, its plasma frequencies missed the measured ones by 13% in the median and were mostly too high, most of all in the magnets Fe and FeSn, at 1.7 and 2.6 times the measured."}, "notes": ["BoltzTraP2 interpolated the bands from 672 irreducible k-points. The sums over the Fermi surface are at 300 K, without spin–orbit coupling. The plasma frequency is Drude's, unscreened. All electrons are taken to have one mean free path λ, which isn't calculated. Correlations that make electrons heavier are left out.", "These are the figures of the magnetic order that is given, and can change much with that order.", "The remaining notes are on the crystal's structure and ground state.", "r²SCAN puts the magnetic metals Cr, Fe and Co too low in energy beside many of their compounds, so one that has been made can seem unstable, most of all where that element is among its competing phases.", "r²SCAN can give a metal moments that are too large, or that the real one lacks, and can choose the wrong order."], "structure": {"cell": {"a": 6.05, "b": 4.295, "c": 5.013}, "sites": [["Zr", "4c", 0.1768, 0.25, 0.137], ["Co", "4c", 0.0459, 0.25, 0.6557]], "relaxed_in": "r²SCAN", "starting_structure": "a calculated one from the Open Quantum Materials Database"}, "values": {"plasma_frequency_eV": 2.58, "rms_fermi_velocity_1e5_m_per_s": 3.06, "resistivity_times_mean_free_path_1e-16_ohm_m2": 24.1, "lowest_plasma_frequency_eV": 2.4, "highest_plasma_frequency_eV": 2.74, "resistivity_times_mean_free_path_along_best_axis_1e-16_ohm_m2": 22.1, "resistivity_times_mean_free_path_along_worst_axis_1e-16_ohm_m2": 28.1}, "ground_state": {"method": "r²SCAN", "program": "dft", "energy_above_hull_meV_per_atom": 123, "magnetic_order": "antiferromagnetic"}, "notes_on_the_results": {"notes": ["The plasma frequency is 2.74 eV along b, 2.60 along c and 2.40 along a, with a root mean square of 2.58. On their own k-mesh, these sums have 0.44 states per eV and atom at the Fermi level.", "The resistivity times λ is 22.1 × 10⁻¹⁶ Ω m² along b, 23.0 along c and 28.1 along a, with a harmonic mean of 24.1.", "The remaining notes are on the crystal's structure and ground state.", "The crystal lies 123 meV per atom above another structure of this formula, a measured one (COD 1524036) in space group Pm-3m."]}, "run_times": {"this_property": ["r²SCAN single point with band energies, 5 runs (8 atoms, 672 k-points, spin-polarised): from 28 s (bands at 108 k-points) to 44 s (bands at 672 k-points) on 16 vCPUs (AMD EPYC), summing to 3.1 min.", "BoltzTraP2, band interpolation and Boltzmann transport, 3 runs (8 atoms): from 5 s (10 bands, 108 irreducible k-points) to 6 s (12 bands, 672 irreducible k-points) on 4 vCPUs (Intel Xeon), summing to 16 s.", "Together these used 51 vCPU-minutes."]}}